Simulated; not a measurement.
{"formula": "EuAl2S4", "space_group": "Cccm", "property": "phonon spectrum", "method": {"name": "harmonic phonons by finite displacements in r²SCAN", "program": "The DFT code for the forces and phonopy 4.13 for the interpolation, with our own scripts for the force constants and sums", "known_error": "In our tests of r²SCAN on magnetic insulators, mostly with a U, the highest optical frequency at Γ, without any longitudinal shift, was typically 1% from the measured one and at worst 35% (17 crystals), and the entropy, which lacks the spins' part, up to 22% too low (4)."}, "notes": ["The force constants are from frozen waves at 6 distinct wavevectors, on a superlattice that is at least 11 Å across.", "The LO–TO splitting is from Born charges and ε∞ found by perturbation theory with PBEsol+U, on the crystal as relaxed in PBEsol+U, with a U of 8.8 eV on Eu, so the longitudinal modes and the highest frequency are less sure than the rest.", "The sums over the modes are given whether or not the crystal survives to each temperature, and leave out anharmonicity, thermal expansion and the spins' part.", "An instability between the calculated wavevectors could be missed, as could a weak one to a uniform strain.", "The Debye temperature is that of a Debye spectrum with the same mean frequency, and can lie far from the usual one, which rests on the sound waves.", "The dispersion's lines are in the reciprocal axes of the conventional cell, and run from Γ up to the wave that doubles the primitive cell. A point with * is interpolated, which is least sure for the lowest branches, and can make a real mode imaginary. At ζ = 0 the longitudinal modes have their shift for that direction.", "Wavevectors q are in the reciprocal axes of the conventional cell. After ≡ comes the shortest equivalent one.", "The remaining notes are on the crystal's structure and ground state.", "r²SCAN can make the volume of a compound of divalent Eu 5% too small.", "r²SCAN puts europium's filled 4f states too high, so the real gap may be much wider than r²SCAN's.", "r²SCAN can choose the wrong magnetic order, or give one to a crystal that really has none."], "caution": "The crystal's structure or ground state is in some doubt; see the notes after the results.", "values": {"has_imaginary_modes": false, "highest_frequency_cm-1": 525, "optical_frequencies_at_gamma_cm-1": [49, 66, 78, 79, 91, 103, 104, 111, 116, 131, 136, 159, 171, 181, 183, 185, 197, 208, 210, 212, 216, 290, 290, 311, 320, 361, 362, 366, 376, 380, 382, 396, 399, 449, 457, 458, 496, 517, 521], "frequencies_at_zone_boundary_cm-1": {"q = (0, 0, 1/2)": [37, 37, 38, 38, 66, 66, 80, 80, 96, 96, 124, 124, 137, 137, 164, 164, 183, 183, 190, 190, 211, 211, 218, 218, 291, 291, 315, 315, 361, 361, 371, 371, 381, 381, 397, 397, 458, 458, 494, 494, 518, 518], "q = (1/2, 1/2, 0)": [50, 55, 58, 67, 78, 85, 109, 110, 119, 120, 135, 135, 136, 136, 155, 163, 172, 178, 187, 189, 198, 210, 227, 230, 232, 232, 349, 352, 354, 357, 369, 374, 375, 382, 436, 451, 465, 468, 480, 488, 497, 523], "q = (1/2, 1/2, 1/2)": [52, 57, 68, 70, 72, 74, 109, 112, 118, 121, 135, 136, 136, 137, 161, 167, 168, 174, 190, 191, 194, 209, 227, 230, 232, 233, 350, 352, 353, 355, 369, 376, 376, 381, 436, 451, 463, 465, 484, 494, 496, 514], "q = (1, 0, 0) ≡ (0, 1, 0)": [58, 62, 66, 70, 74, 84, 84, 98, 105, 116, 124, 129, 129, 129, 156, 159, 163, 179, 191, 199, 200, 206, 213, 214, 289, 289, 321, 332, 362, 362, 367, 372, 372, 376, 407, 411, 449, 488, 490, 499, 521, 523], "q = (1, 0, 1/2) ≡ (0, 1, 1/2)": [60, 60, 68, 68, 80, 80, 94, 94, 112, 112, 124, 124, 126, 126, 157, 157, 171, 171, 196, 196, 208, 208, 210, 210, 289, 289, 327, 327, 362, 362, 372, 372, 372, 372, 409, 409, 471, 471, 495, 495, 522, 522]}, "dispersion_cm-1": {"(ζ, 0, 0)": {"ζ = 0": [0, 0, 0, 49, 65, 78, 86, 91, 103, 104, 111, 116, 131, 136, 159, 171, 181, 183, 185, 197, 208, 211, 212, 216, 290, 290, 311, 320, 361, 362, 366, 376, 380, 382, 399, 429, 449, 458, 496, 508, 517, 521], "ζ = 1/2*": [54, 56, 61, 66, 69, 87, 111, 115, 117, 117, 132, 132, 137, 139, 153, 164, 171, 178, 183, 191, 202, 207, 226, 229, 230, 233, 350, 350, 355, 359, 374, 375, 375, 376, 442, 445, 466, 467, 481, 484, 503, 522], "ζ = 1": [58, 62, 66, 70, 74, 84, 84, 98, 105, 116, 124, 129, 129, 129, 156, 159, 163, 179, 191, 199, 200, 206, 213, 214, 289, 289, 321, 332, 362, 362, 367, 372, 372, 376, 407, 411, 449, 488, 490, 499, 521, 523]}, "(0, ζ, 0)": {"ζ = 0": [0, 0, 0, 49, 65, 78, 79, 91, 103, 111, 116, 121, 131, 136, 159, 171, 181, 183, 185, 197, 208, 210, 216, 222, 290, 290, 311, 321, 361, 362, 366, 376, 380, 382, 396, 408, 449, 457, 493, 496, 517, 521], "ζ = 1/2*": [38, 43, 54, 65, 66, 80, 84, 100, 101, 111, 121, 124, 126, 131, 161, 168, 175, 175, 187, 197, 206, 212, 214, 215, 289, 290, 316, 326, 362, 363, 366, 376, 376, 377, 402, 410, 449, 475, 491, 496, 519, 522], "ζ = 1": [58, 62, 66, 70, 74, 84, 84, 98, 105, 116, 124, 129, 129, 129, 156, 159, 163, 179, 191, 199, 200, 206, 213, 214, 289, 289, 321, 332, 362, 362, 367, 372, 372, 376, 407, 411, 449, 488, 490, 499, 521, 523]}, "(0, 0, ζ)": {"ζ = 0": [0, 0, 0, 49, 65, 78, 79, 91, 103, 104, 116, 126, 131, 136, 159, 171, 181, 183, 185, 197, 208, 210, 212, 228, 290, 290, 311, 320, 361, 362, 366, 376, 380, 382, 396, 399, 457, 458, 489, 496, 517, 521], "ζ = 1/4*": [19, 21, 35, 47, 55, 79, 86, 86, 91, 102, 121, 125, 134, 136, 160, 169, 182, 185, 186, 195, 211, 211, 212, 225, 290, 290, 312, 319, 361, 362, 368, 374, 381, 382, 396, 398, 457, 458, 491, 495, 517, 520], "ζ = 1/2": [37, 37, 38, 38, 66, 66, 80, 80, 96, 96, 124, 124, 137, 137, 164, 164, 183, 183, 190, 190, 211, 211, 218, 218, 291, 291, 315, 315, 361, 361, 371, 371, 381, 381, 397, 397, 458, 458, 494, 494, 518, 518]}}, "density_of_states": {"bin_width_cm-1": 40, "percent_of_modes": [1, 12, 12, 12, 11, 11, 2, 1, 7, 12, 4, 6, 8, 1]}, "mean_frequency_cm-1": 248, "mean_frequency_by_element_cm-1": {"Eu": 75, "Al": 333, "S": 249}, "debye_temperature_of_the_mean_frequency_K": 476, "widest_gap_cm-1": 20, "branch_groups": [{"branches": 26, "range_cm-1": [0, 291], "kinetic_energy_percent": {"S": 59, "Eu": 23, "Al": 18}}, {"branches": 8, "range_cm-1": [311, 382], "kinetic_energy_percent": {"S": 71, "Al": 29}}, {"branches": 8, "range_cm-1": [396, 525], "kinetic_energy_percent": {"Al": 64, "S": 36}}], "zero_point_energy_meV_per_atom": 46.2, "vibrational_free_energy_meV_per_atom": {"50 K": 46, "100 K": 43, "200 K": 28, "298 K": 4, "600 K": -110, "1000 K": -319}, "vibrational_entropy_J_per_K_mol_atoms": {"50 K": 3.0, "100 K": 8.9, "200 K": 19.5, "298 K": 27.6, "600 K": 43.7, "1000 K": 56.1}, "isochoric_heat_capacity_J_per_K_mol_atoms": {"50 K": 5.6, "100 K": 11.8, "200 K": 18.7, "298 K": 21.6, "600 K": 24.0, "1000 K": 24.6}, "isochoric_specific_heat_at_298_K_J_per_g_K": 0.452, "mean_on_site_force_constant_N_per_m": {"Eu": 60, "Al": 212, "S": 146}, "rms_displacement_along_one_axis_at_298_K_Å": {"Eu": 0.11, "Al": 0.096, "S": 0.1}, "rms_displacement_along_one_axis_at_0_K_Å": {"Eu": 0.041, "Al": 0.052, "S": 0.053}, "rms_displacement_by_axis_at_298_K_Å": {"Eu": {"a": 0.124, "b": 0.104, "c": 0.101}, "Al": {"a": 0.077, "b": 0.103, "c": 0.104}, "S": {"a": 0.09, "b": 0.105, "c": 0.103}}}, "structure": {"cell": {"a": 5.941, "b": 10.419, "c": 10.451}, "sites": [["Eu", "4a", 0, 0, 0.25], ["Al", "8l", 0.0011, 0.2611, 0], ["S", "8k", 0.25, 0.25, 0.1635], ["S", "8l", 0.2332, 0.9129, 0]], "relaxed_in": "r²SCAN", "starting_structure": "a calculated one from the Materials Project"}, "ground_state": {"method": "r²SCAN", "program": "dft", "energy_above_hull_meV_per_atom": 0, "magnetic_order": "ferromagnetic", "kind_of_order_is_decided_in_this_method": false}, "notes_on_the_results": {"notes": ["The optical frequencies at Γ are without the shift of the longitudinal modes, which takes none above the highest.", "The zone's boundary is listed only where a wave doubles the cell. The softest mode there has 52% of its kinetic energy on Eu, 35% on S and 14% on Al, and moves the atoms mostly along b. Eu moves furthest.", "The forces are those of its calculated ferromagnetic order at 0 K.", "The remaining notes are on the crystal's structure and ground state.", "The magnetic order is undecided, since the lowest states are too close to rank with confidence.", "The gap depends on the order: in r²SCAN and on the same k-points, another state, with opposed spins and no net moment, has a gap that is 0.10 eV wider."]}, "run_times": {"this_property": ["r²SCAN single point, 58 runs (spin-polarised): from 25 s (14 atoms, 128 k-points) to 1.9 min (28 atoms, 64 k-points) on 16 vCPUs, summing to 65 min.", "PBEsol+U single point, 2 runs (14 atoms, spin-polarised): 12 s (32 k-points) and 22 s (120 k-points) on 4 vCPUs (AMD EPYC).", "PBEsol+U relaxation (14 atoms, 32 k-points, spin-polarised, 5 steps): 25 s on 4 vCPUs (AMD EPYC).", "PBEsol+U single point with band energies (14 atoms, 120 k-points, bands at 57 k-points, spin-polarised): 17 s on 16 vCPUs (AMD EPYC).", "PBEsol+U single point with band energies (14 atoms, 120 k-points, bands at 11 k-points, spin-polarised): 26 s on 4 vCPUs (AMD EPYC).", "PBEsol+U DFPT permittivity and Born charges with their ground state (14 atoms, 32 k-points, 32-point k-mesh for the field's response in a reduced basis, 256-point k-mesh for the sum of the electric susceptibility, spin-polarised): 2.5 min on 16 vCPUs (AMD EPYC).", "phonopy, phonon spectrum and thermal properties from given force constants (14 atoms): 3 s on 4 vCPUs (AMD EPYC).", "phonopy, phonon density of states from given force constants (14 atoms): 2 s on 4 vCPUs (AMD EPYC).", "phonopy, phonon dispersion from given force constants (14 atoms): 1 s on 4 vCPUs (AMD EPYC).", "Together these used 18 vCPU-hours."]}}